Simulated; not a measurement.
{"formula": "BaCaMgAsP", "space_group": "Cmc2_1", "property": "large polarons", "method": {"name": "r²SCAN+rVV10, by Fröhlich's model and Feynman's solution of it, from the band masses, the Born charges and the vibrations at Γ, with the response to a field in r²SCAN", "program": "dft", "known_error": "In our tests on six simple semiconductors and halides, the electrons' coupling lay within 20% of the value that follows from measurements in five (listed by Devreese, arXiv:cond-mat/0004497) and was half of it in CuCl (whose measured phonon we took from memory), and holes, edges of d or f bands and compounds of Pb, Bi or Po weren't tested."}, "notes": ["Spin–orbit coupling is left out. Where an edge is made of the levels of As, other than s levels, it can change that carrier's mass severalfold, and the other values change with the mass.", "Masses are in electron masses, at the polar phonons' energy from each band edge, and α is the Fröhlich coupling. The model leaves out short-range forces, which can trap a carrier whatever its α.", "Here k is in the reciprocal vectors of the cell that is given."], "caution": "Some of these results are doubtful; see the notes after them.", "structure": {"cell": {"a": 4.394, "b": 17.381, "c": 7.118}, "sites": [["Ba", "4a", 0, 0.2018, 0], ["Ca", "4a", 0, 0.0287, 0.309], ["Mg", "4a", 0, 0.4066, 0.1412], ["As", "4a", 0, 0.4443, 0.5171], ["P", "4a", 0, 0.1613, 0.5511]], "relaxed_in": "r²SCAN+rVV10", "starting_structure": "a calculated one from the Open Quantum Materials Database"}, "values": {"electron_frohlich_coupling": 0.989, "electron_polaron_binding_meV": 28, "electron_polaron_mass_m_e": 0.44, "hole_frohlich_coupling": 1.07, "hole_polaron_binding_meV": 31, "hole_polaron_mass_m_e": 0.55, "mean_longitudinal_polar_phonon_meV": 28}, "ground_state": {"method": "r²SCAN+rVV10", "program": "dft", "energy_above_hull_meV_per_atom": 4, "magnetic_order": "none"}, "notes_on_the_results": {"notes": ["ε∞ is 7.78 and ε₀ is 16.1, and 1/ε∞ − 1/ε₀, as a mean over directions, is 0.0665. The longitudinal polar modes that screen most lie between 15 and 43 meV.", "Electrons, at the zone-boundary point k = (0, 1, 0): the conductivity mass is 0.36, and α uses ⟨√m⟩² = 0.43. Summed over the polar modes, α is 0.99, and with a mean phonon of 28 meV the length √(ħ/2mω) is 17.9 Å. The polaron is bound by 27.9 meV, and its mass is 0.44. With the band's anisotropy, the coupling is taken to add to the polaron's mass as α = 1.19 would in a round band. By direction and band, the masses run from about 0.17 to 0.93 or more, so one mass stands for them only roughly.", "Holes, at Γ: the conductivity mass is 0.42, and α uses ⟨√m⟩² = 0.53. Summed over the polar modes, α is 1.07, and with a mean phonon of 28 meV the length √(ħ/2mω) is 16.0 Å. The polaron is bound by 30.8 meV, and its mass is 0.55. With the band's anisotropy, the coupling is taken to add to the polaron's mass as α = 1.42 would in a round band. By direction and band, the masses run from about 0.19 to 1.1 or more, so one mass stands for them only roughly.", "With so narrow a calculated gap, ε∞ and a light band's mass can be far off, and the polarons' values with them.", "The remaining notes are on the crystal's structure and ground state.", "At its size, the gap in r²SCAN+rVV10 is typically 20 to 40% too narrow, by our tests, and can be under half the real one."]}, "run_times": {"this_property": ["r²SCAN+rVV10 finite-difference Γ-point phonons with their ground state (10 atoms, 120 k-points): 4.5 min on 16 vCPUs (Intel Xeon).", "r²SCAN DFPT permittivity and Born charges with their ground state (10 atoms, 120 k-points, further k-points of its own for the field's response): 30 s on 16 vCPUs (AMD EPYC).", "r²SCAN+rVV10 single point with band energies, 2 runs (10 atoms, 40 k-points, bands at 56 k-points): 11 to 30 s each on 16 vCPUs (Intel Xeon).", "r²SCAN+rVV10 single point with band energies, 3 runs (10 atoms, 40 k-points): from 16 s (bands at 6 k-points) to 19 s (bands at 10 k-points) on 4 vCPUs (Intel Xeon), summing to 51 s.", "Together these used 95 vCPU-minutes."]}}